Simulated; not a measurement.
{"formula": "Ni8IrPt2", "space_group": "P-1", "property": "Mössbauer parameters", "of": {"nucleus": "193Ir"}, "method": {"name": "r²SCAN", "program": "dft", "known_error": "These runs use the DFT code's usual PAW data, as the ground state did."}, "notes": ["The hyperfine field rests on the calculated magnetic order, leaves out its orbital and dipolar parts, which can be as large, and isn't given as a value. It has hardly been tested at this nucleus, and may be several times off.", "Spin–orbit coupling is left out, which can move the gradients at and beside Ir and Pt. In our tests it moved some heavy elements' by next to nothing, and Bi's in Bi₂Se₃ by over half.", "The gradients are those of the magnetic state, whose order, uneven filling of the orbitals or slight distortion can give a site a gradient or an asymmetry that the structure's symmetry forbids.", "Where the asymmetry is near 1, the signs and Vzz's axis say little.", "The remaining notes are on the crystal's structure and ground state.", "The magnetic orders were compared without spin–orbit coupling, which is strong on Ir, and can change which is lowest.", "r²SCAN can give a metal moments that are too large, or that the real one lacks, and can choose the wrong order."], "values": {"sites": {"Ir": {"isomer_shift_mm_per_s": 0.61, "quadrupole_splitting_mm_per_s": 1.0, "Vzz_1e21_V_per_m2": 5.62, "asymmetry": 0.99, "contact_hyperfine_field_T": null}}}, "structure": {"cell": {"a": 4.433, "b": 4.427, "c": 6.811, "alpha": 96.48, "beta": 90.81, "gamma": 99.17}, "sites": [["Ni", "2i", 0.0898, 0.5417, 0.1812], ["Ni", "2i", 0.181, 0.098, 0.3634], ["Ni", "2i", 0.2632, 0.633, 0.5442], ["Ni", "2i", 0.4557, 0.7273, 0.907], ["Ir", "1a", 0, 0, 0], ["Pt", "2i", 0.3688, 0.1861, 0.7213]], "relaxed_in": "r²SCAN", "starting_structure": "a calculated one from the Alexandria database"}, "ground_state": {"method": "r²SCAN", "program": "dft", "energy_above_hull_meV_per_atom": 22, "magnetic_order": "ferromagnetic"}, "notes_on_the_results": {"notes": ["The parameters are for atoms at rest. Velocities are for the γ ray of 73 keV. The splitting has the sign of eQVzz, for the ground level's tabulated quadrupole moment Q of +751 mb (Stone, IAEA, INDC(NDS)-0833, 2021).", "At Ir the asymmetry is so near 1 that the quadrupole splitting and Vzz have no sign.", "At Ir the calculation gives a contact hyperfine field of −58.4 T, counted as positive along the crystal's net spin moment.", "By Löwdin's projections in the DFT code, Ir's d orbitals hold 8.08 electrons, and dxy + dx²−y² − (dxz + dyz)/2 − dz² is +0.06, with z along the axis of Vzz. These counts move charge from anions to cations, so they compare only between sites with like neighbours, and to about 0.03 electron. A positive imbalance makes Vzz more positive, but uneven p orbitals, which aren't counted, often outweigh it.", "The isomer shift is against Ir metal, from the density at the nucleus by a straight line that is fitted to the measured shifts of 7 sites. So few sites make the known error itself unsure, and five of them are complex ions, which we calculated in salts of our own choice."]}, "run_times": {"this_property": ["r²SCAN single point with electric field gradients (11 atoms, 1,440 k-points, spin-polarised): 2.6 min on 16 vCPUs (Intel Xeon).", "r²SCAN single point with electric field gradients on a coarser k-mesh as a check (11 atoms, 704 k-points, spin-polarised): 3.2 min on 16 vCPUs (Intel Xeon).", "r²SCAN single point (11 atoms, 704 k-points, spin-polarised): 3.3 min on 16 vCPUs (AMD EPYC).", "Together these used 2.5 vCPU-hours."]}}